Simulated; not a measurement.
{"formula": "SrCaSi", "space_group": "Pnma", "property": "point defect", "of": {"defect": "interstitial Ca"}, "method": {"name": "HSE06 supercell at one k-point, with the atoms held where r²SCAN left them after a search in PBEsol, and corrected for its size", "program": "VASP 6.6.1, with our DFT code for the band gap and the permittivities, and pydefect 0.10.1 for the correction", "known_error": "This sort of defect wasn't checked systematically, but donors' levels deeper than 0.1 eV were 0.3 eV from measured ones on average, and anion vacancies' 0.5 eV."}, "notes": ["Charges from +2 to −2 were calculated, in a supercell of 48 atoms whose images lie 12.2 Å apart. There, at one mean-value k-point, away from Γ, VASP relaxed twelve defect structures with PBEsol, and then, with r²SCAN, the best at each charge that the defect held. A relaxation stops, often at its first step in the second functional, once it is predicted to gain under 4 meV more in the first or 8 meV in the second, and that gain is counted. One that runs out of steps may have up to 50 meV left. The size correction (after Kumagai and Oba) uses a static permittivity of 23 to 26 by axis.", "Only its likeliest places were calculated, so a lower one may have been missed. Only the nearest neighbours are listed, so longer bonds may be left out.", "A shallow level's depth isn't the hybrid's own, since the model takes its mass and permittivity from the study in r²SCAN."], "structure": {"cell": {"a": 8.098, "b": 4.933, "c": 9.097}, "sites": [["Sr", "4c", 0.0222, 0.25, 0.1794], ["Ca", "4c", 0.1475, 0.25, 0.5744], ["Si", "4c", 0.2681, 0.25, 0.895]], "relaxed_in": "r²SCAN", "starting_structure": "a measured one from the Crystallography Open Database"}, "values": {"host_band_gap_eV": 0.86, "stable_charges": [2, 1, 0], "transition_levels": [{"charges": "+2/+1", "above_valence_band_eV": 0.83, "below_conduction_band_eV": 0.03, "kind": "shallow donor"}, {"charges": "+1/0", "above_valence_band_eV": 0.86, "below_conduction_band_eV": 0.0, "kind": "shallow donor"}]}, "ground_state": {"method": "r²SCAN", "program": "our DFT code", "energy_above_hull_meV_per_atom": 0, "magnetic_order": "none"}, "notes_on_the_results": {"notes": ["VASP then ran HSE06 on three of the defect's structures and on the perfect cell, with the atoms held. Those are the states that were stable in r²SCAN or might become so, and the hybrid hasn't tested any other charge. The valence-band top is the perfect cell's highest level, moved by r²SCAN's step from its k-point to the true top, and the gap of 0.9 eV is HSE06's by our DFT code.", "As the Fermi level rises through the gap, the defect's charge goes from +2 to +1, then 0. (+2/+1) is shallow: no deeper state of its electron was found, and a hydrogen-like model with a calculated band mass of 0.28 free-electron masses binds it by roughly 0.026 eV. (+1/0) is shallow: no deeper state of its electron was found, and a hydrogen-like model with a calculated band mass of 0.28 free-electron masses binds it by under 0.01 eV. No negative state was found to be stable in the gap.", "Counting from the valence-band top, the study from r²SCAN's energies, in the same gap, has (+2/+1) shallow, about 0.026 eV from the conduction-band bottom by a hydrogen-like model; (+1/0) shallow, under 0.01 eV from the conduction-band bottom by a hydrogen-like model.", "At a charge of +2, it has 1 Ca at 2.77 Å, 4 Si at 2.86 to 3.18 Å and 3 Sr at 3.04 to 3.15 Å.", "The remaining notes are on the crystal's structure and ground state.", "At its size, the gap in r²SCAN is typically 20 to 40% too narrow, by our tests, and can be under half the real one."]}, "run_times": {"this_property": ["Our DFT code, r²SCAN single point (12 atoms, 45 k-points): 8 s on 4 vCPUs (AMD EPYC).", "Our DFT code, HSE06 single point with band energies (12 atoms, 54 k-points, bands at 3 k-points): 2.5 min on 16 vCPUs (AMD EPYC).", "Our DFT code, r²SCAN single point with band energies (12 atoms, 54 k-points, bands at 4 k-points): 9 s on 4 vCPUs (AMD EPYC).", "Our DFT code, r²SCAN DFPT Γ-point phonons, permittivity and Born charges with their ground state (12 atoms, 108 k-points, 500-point k-mesh for the density and further k-points of its own for the field's response): 2.3 min on 16 vCPUs (AMD EPYC).", "pydefect, finite-size charge corrections, 16 runs: 2 to 3 s each on 4 vCPUs (AMD EPYC), summing to 37 s.", "Its runs, timed or not, include those on the perfect crystal, and the semilocal search for the defect's structures."]}}